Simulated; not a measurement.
{"formula": "Ce2(SeO3)3", "space_group": "Pnma", "property": "band gap", "method": {"name": "HSE06, without phonons or spin–orbit coupling", "program": "dft", "known_error": "We have no test on such magnets, and in our tests on 44 magnetic insulators of 3d metals HSE06 missed the measured gap by 0.7 eV on average."}, "notes": ["The least direct gap is taken within one spin.", "Coordinates of k are in the reciprocal axes of the conventional cell.", "The remaining notes are on the crystal's structure and ground state.", "r²SCAN+U can choose the wrong magnetic order, or give one to a crystal that really has none."], "caution": "The crystal's structure or ground state is in some doubt; see the notes after the results.", "structure": {"cell": {"a": 8.437, "b": 14.233, "c": 7.038}, "sites": [["Ce", "8d", 0.2013, 0.0637, 0.1827], ["Se", "4c", 0.4598, 0.25, 0.4061], ["Se", "8d", 0.0477, 0.1248, 0.6804], ["O", "4c", 0.1601, 0.25, 0.0709], ["O", "8d", 0.0547, 0.6549, 0.7588], ["O", "8d", 0.0755, 0.0408, 0.8536], ["O", "8d", 0.1147, 0.5731, 0.4124], ["O", "8d", 0.2023, 0.0981, 0.5343]], "relaxed_in": "r²SCAN+U (U = 1 eV on Ce)", "starting_structure": "a calculated one from the Materials Project"}, "values": {"band_gap_eV": 3.87, "gap_type": "indirect, but nearly direct", "valence_top_at": "Γ", "conduction_bottom_at": "zone-boundary point k = (0, 0, 0.5)", "least_direct_gap_eV": 3.89, "least_direct_gap_at": "zone-boundary point k = (0, 0, 0.5)", "sizes_of_the_largest_moments_within_atomic_spheres_μB": {"Ce": 0.95}}, "ground_state": {"method": "r²SCAN+U", "program": "dft", "energy_above_hull_meV_per_atom": 0, "band_gap_eV": 1.89, "magnetic_order": "ferromagnetic", "kind_of_order_is_decided_in_this_method": false}, "notes_on_the_results": {"notes": ["Both edges belong to the majority spin.", "The remaining notes are on the crystal's structure and ground state.", "The magnetic order is undecided, since the lowest states are too close to rank with confidence."]}, "run_times": {"this_property": ["HSE06 single point with band energies (56 atoms, 8 k-points, bands at 4 k-points, spin-polarised): 52 min on 32 vCPUs (Intel Xeon)."]}}